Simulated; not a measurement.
{"formula": "CaAuScTe3", "space_group": "P2_1/m", "property": "infrared spectrum", "method": {"name": "r²SCAN+rVV10, from the harmonic vibrations at Γ and the Born charges, with the response to a field in r²SCAN", "program": "dft", "known_error": "In our tests of r²SCAN on 200 measured infrared and Raman lines of 41 crystals, half of the frequencies were within 1.6% and nine in ten within 7%, soft ones worst, but no intensity was compared with a measurement."}, "notes": ["By symmetry, the optical modes are 12Ag + 6Bg, seen in Raman spectra alone; and 5Au + 10Bu, seen in infrared spectra alone.", "Only a few kinds of bond are examined in naming a mode's motion, so it may also stretch others.", "The lines are at their harmonic, transverse frequencies. Stability away from Γ wasn't calculated. Intensities are areas, averaged over directions and for a mole of the formula as it's written. A relative one has the largest as 100, and is null where symmetry forbids the line. Brackets give the direction of the field that is absorbed. Only the main shares of the kinetic energy are given.", "The remaining notes are on the crystal's structure and ground state.", "The ground state's two gaps alone don't show whether spin–orbit coupling has inverted the bands.", "Without spin–orbit coupling, a narrow gap in r²SCAN+rVV10 of a compound of Sb, Te, Hg or Tl can be too wide as well as too narrow."], "caution": "Some of these results are doubtful; see the notes after them.", "structure": {"cell": {"a": 8.106, "b": 4.165, "c": 9.969, "beta": 103.43}, "sites": [["Ca", "2e", 0.2106, 0.25, 0.2807], ["Au", "2e", 0.0911, 0.25, 0.588], ["Sc", "2e", 0.6794, 0.25, 0.1732], ["Te", "2e", 0.0784, 0.25, 0.8592], ["Te", "2e", 0.5818, 0.25, 0.8624], ["Te", "2e", 0.7008, 0.25, 0.4691]], "relaxed_in": "r²SCAN+rVV10", "starting_structure": "a calculated one from the Open Quantum Materials Database"}, "values": {"infrared_active_lines": 15, "strongest_line_cm-1": null}, "ground_state": {"method": "r²SCAN+rVV10", "program": "dft", "energy_above_hull_meV_per_atom": 40, "magnetic_order": "none"}, "notes_on_the_results": {"notes": ["In r²SCAN+rVV10 the least direct gap is only 0.25 eV, under our limit of 0.3 eV, below which the response to a field may not be converged. So the spectrum's numbers are only as calculated, and none but the number of lines counts as a value.", "The Born charges, as means over directions and each element's atoms, are 3.01 for Ca, 0.98 for Au, 3.62 for Sc and −2.54 for Te. A line's dipole needn't follow from the mean Born charges, since their principal values run from 0.47 to 1.46 for Au, from 1.90 to 4.71 for Sc and from −3.25 to −1.61 for Te.", "The lowest frequency is too near zero to tell whether the crystal would distort, since for such a vibration a real one under 20 cm⁻¹ can't be told from an imaginary one.", "The highest longitudinal wave lies at 245 cm⁻¹.", "Spin–orbit coupling more than halves the gap in r²SCAN+rVV10, so these values, which leave it out, may be far off."]}, "run_times": {"this_property": ["r²SCAN+rVV10 finite-difference Γ-point phonons with their ground state, 2 runs (12 atoms): 4.2 min (120 k-points) and 9.8 min (480 k-points) on 16 vCPUs (AMD EPYC).", "r²SCAN DFPT permittivity and Born charges with their ground state (12 atoms, 120 k-points, 640-point k-mesh for the density and further k-points of its own for the field's response): 2.1 min on 16 vCPUs (AMD EPYC).", "Together these used 4.3 vCPU-hours."]}}